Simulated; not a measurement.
{"formula": "Na3In2RhO6", "space_group": "C2/m", "property": "refractive index and optical absorption", "method": {"name": "r²SCAN by independent particles, moved to HSE06's gap, without excitons, local fields, phonons or spin–orbit coupling", "program": "dft", "known_error": "In our tests on 54 crystals with direct gaps over 1.2 eV, it missed the refractive index measured below the gap by 3% on average, while Abbe numbers were about a quarter too high, and absorption near the edge was often only half the measured."}, "notes": ["If this gap lies between the filled and the empty d levels of Rh, excitations within that shell can absorb light far below it.", "The onsets share the error of HSE06's gap. In our tests on 13 compounds of Ru, Rh or Os without moments, to which it gave under 2.3 eV, HSE06's gap was always wider than the measured one, by 0.35 eV on average.", "The remaining notes are on the crystal's structure and ground state.", "The gap of an oxide of Zn, Cd, In or tetravalent Sn in r²SCAN is often half the real one."], "structure": {"cell": {"a": 5.533, "b": 9.577, "c": 5.661, "beta": 108.91}, "sites": [["Na", "2a", 0, 0, 0], ["Na", "4g", 0, 0.3387, 0], ["In", "4h", 0, 0.167, 0.5], ["Rh", "2d", 0, 0.5, 0.5], ["O", "4i", 0.2493, 0, 0.7086], ["O", "8j", 0.2298, 0.3402, 0.7113]], "relaxed_in": "r²SCAN", "starting_structure": "a calculated one from the Alexandria database"}, "values": {"refractive_index_at_long_wavelengths": 1.99, "electronic_permittivity": 3.97, "refractive_index_at_589_nm": 2.05, "refractive_index_at_589_nm_by_polarisation": {"perpendicular to the ab plane": 1.94, "along a": 2.1, "along b": 2.1}, "birefringence_at_long_wavelengths": 0.145, "birefringence_at_589_nm": 0.167, "abbe_number": 24, "onset_of_direct_absorption_at_1_per_μm_eV": 3.81, "onset_above_band_gap_eV": 0.6, "onset_of_direct_absorption_at_10_per_μm_eV": 4.0, "direct_absorption_at_589_nm_per_μm": 0, "efficiency_of_an_ideal_solar_cell_0.5_μm_thick_by_direct_absorption_percent": 0.4}, "ground_state": {"method": "r²SCAN", "program": "dft", "energy_above_hull_meV_per_atom": 9, "magnetic_order": "none"}, "notes_on_the_results": {"notes": ["Every transition is moved up by 1.26 eV, which makes the least direct gap 3.37 eV, as in HSE06. The band gap in HSE06 is 3.21 eV, and without phonons nothing is absorbed between the two.", "The transition across r²SCAN's least direct gap, at Γ, is forbidden or nearly so: its Kane energy 2|p|²/m is under 0.01 eV. The first transition at that point whose mean Kane energy is 1 eV or more lies 1.87 eV higher.", "Direct absorption that is under 1 per μm, but can still matter in a thick piece, begins at the least direct gap of 3.37 eV.", "The polarisations' onsets lie close together: their spread, from where one reaches 1 per μm to where all do, is 0.06 eV.", "Up to 10 eV, the mean ε₂, smoothed by 0.1 eV, has peaks of 1.2 at 4.1 eV and 7.6 at 6.2 eV."]}, "run_times": {"this_property": ["HSE06 single point with band energies (12 atoms, 4×4×4 k-mesh, bands at 2 k-points): 16 s on 16 vCPUs (Intel Xeon).", "r²SCAN single point with independent-particle optics (12 atoms, 5×5×5 k-mesh, 91 bands, k·p interpolation between the k-points): 66 s on 4 vCPUs (Intel Xeon).", "r²SCAN single point with independent-particle optics (12 atoms, 5×5×5 k-mesh, 1 k-point for the optics, 22 empty bands): 19 s on 4 vCPUs (Intel Xeon).", "Together these used 9.9 vCPU-minutes."]}}